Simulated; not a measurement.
{"formula": "Sr2MgZrS5", "space_group": "Cmc2_1", "property": "effective masses", "method": {"name": "r²SCAN without spin–orbit coupling or phonons, as the bare bands' conductivity masses, averaged over each edge's carriers at 300 K", "program": "The DFT code and BoltzTraP2 26.3.1", "known_error": "In our tests against HSE06 with spin–orbit coupling, r²SCAN's mean masses were 8% off for the electrons of 12 semiconductors and 13% off for the holes of nine, which were mostly too light."}, "notes": ["A carrier's mass is the harmonic mean over directions.", "The distance to the next band is the least at one k-point, among the states within 0.1 eV of the edge.", "Coordinates of k are in the reciprocal axes of the conventional cell.", "The remaining notes are on the crystal's structure and ground state.", "The gap in r²SCAN is typically 20 to 30% too narrow, by our tests."], "structure": {"cell": {"a": 3.95, "b": 16.83, "c": 12.851}, "sites": [["Sr", "4a", 0, 0.0946, 0], ["Sr", "4a", 0, 0.1305, 0.3636], ["Mg", "4a", 0, 0.4486, 0.219], ["Zr", "4a", 0, 0.2196, 0.6451], ["S", "4a", 0, 0.0668, 0.6127], ["S", "4a", 0, 0.2731, 0.0075], ["S", "4a", 0, 0.3004, 0.2752], ["S", "4a", 0, 0.3667, 0.6712], ["S", "4a", 0, 0.4986, 0.8897]], "relaxed_in": "r²SCAN", "starting_structure": "a calculated one from the Alexandria database"}, "values": {"electron_mass_mₑ": 0.69, "electron_masses_by_direction_mₑ": {"along a": 0.28, "along c": 1.6, "along b": 8.6}, "electron_density_of_states_mass_mₑ": 1.3, "effective_density_of_conduction_states_at_300_K_per_cm3": 3.7e+19, "conduction_bottom_at": "zone-boundary point k = (0, 1, 0)", "distance_to_the_next_conduction_band_eV": 0.09, "hole_mass_mₑ": 0.94, "hole_masses_by_direction_mₑ": {"along c": 0.5, "along a": 1.6, "along b": 1.9}, "hole_density_of_states_mass_mₑ": 1.1, "effective_density_of_valence_states_at_300_K_per_cm3": 2.7e+19, "valence_top_at": "Γ", "distance_to_the_next_valence_band_eV": 0.06}, "ground_state": {"method": "r²SCAN", "program": "dft", "energy_above_hull_meV_per_atom": 36, "magnetic_order": "none"}, "run_times": {"this_property": ["r²SCAN single point with band energies, 6 runs (18 atoms, 24 k-points): from 12 s (bands at 34 k-points) to 63 s (bands at 320 k-points) on 16 vCPUs (AMD EPYC), summing to 3.7 min.", "BoltzTraP2, band interpolation and Boltzmann transport (18 atoms, 8 bands, 400 irreducible k-points): 15 s on 4 vCPUs (AMD EPYC).", "Together these used 60 vCPU-minutes."]}}